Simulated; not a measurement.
{"formula": "V3Ni", "space_group": "Pm-3n", "property": "barrier to an atom's migration", "of": {"atom": "V", "mechanism": "interstitial", "path": "the easiest"}, "method": {"name": "r²SCAN in a supercell, on paths from nudged elastic bands in the learned potential PET-OMat", "program": "The DFT code, with UPET 0.3.1 and ASE 3.30 for the paths", "known_error": "For self-interstitials in our tests, plain r²SCAN was within 0.06 eV of the measured barrier in four pure metals, and 0.8 eV above it in platinum."}, "notes": ["The barrier is the least energy, above the lowest form of one isolated interstitial, at which the hops that were found join into an endless path. The energy to make the interstitial, its binding to other defects, and zero-point motion are left out.", "The supercell has 64 atoms and repeats every 9.3 Å, with the crystal's lattice held. The interstitial is neutral, since the crystal is a metal.", "The potential's own figures, the hops' lengths and the size corrections come from structures that the learned potential PET-OMat relaxed and DFT didn't. The potential was trained on PBE.", "Each energy has its own size correction, for the strain between the defect and its periodic copies, which the potential finds in a cell of 256 atoms.", "For such a defect a potential can be much farther from DFT than for a simple ion in a salt. PET-OMat takes no spins as input, and learned mostly from parallel ones.", "The search follows a limited number of forms and hops, and can miss a lower path.", "Fixed settings of the search for hops, unless a run says otherwise: BFGS relaxes the defect's forms to 0.015 eV/Å or for 150 steps, whichever comes first. Each hop is first relaxed halfway along, in up to 5 of the roomiest ways past the atoms in between. Only hops that may bear on a barrier, and a few more, get a band, by one of those ways. Another way gets one only if its middle lies below that band's top, so a lower way can be missed. A band starts with 5 to 9 images between its ends, and has springs of 1 eV/Å² and the improved tangent. FIRE moves it to 0.3 eV/Å or for 25 steps, and then, with its top image climbing and looser limits for the others, to 0.04 eV/Å or for 80 steps. A band that passes a resting place is split there. A top image that hasn't settled is then moved on its own, by BFGS. A hop is given up if its ends relax to other places, if over 0.12 eV/Å is left on its top image, or if an atom jumps over 2.2 Å between images. In a larger cell BFGS relaxes each form and saddle to 0.01 eV/Å or for 110 steps, with a saddle kept from moving along its unstable mode, or along its band if none is found. It counts as lost there if its fastest atom's distance to one of its 4 nearest neighbours changes by over 0.3 Å. Any band still running 120 minutes into the search is stopped, and so is any relaxation at 180 minutes.", "Fixed settings of the denser bands in PET-OMat: up to 12 hops that still have no saddle, and may decide the easiest path or the barrier that was asked for, get such bands from two starts, and keep the lower. Those have 7 to 35 images between their ends, whatever number the run has set, and springs of 5 eV/Å². FIRE moves them whole for up to 250 steps, and only then do their top images climb, by BFGS. They are given up 220 minutes into the search, and in this potential the search's other two limits on time are 180 minutes longer than usual.", "Fixed settings of DFT's correction of a hop: it takes up to 10 quasi-Newton steps, which start from the potential's force constants and move no atom over 0.2 Å. They end once the next is predicted to change the energy by under 0.02 eV, or 0.06 after the last that is allowed, and that change is added. A saddle whose first forces reach 0.15 eV/Å (rms) is also tested by a step off it, if any step is left."], "caution": "Some of these results are doubtful; see the notes after them.", "structure": {"cell": {"a": 4.641}, "sites": [["V", "6c", 0.25, 0, 0.5], ["Ni", "2a", 0, 0, 0]], "relaxed_in": "r²SCAN", "starting_structure": "a calculated one from the Materials Project"}, "values": {"barrier_eV": 0.12, "path_crosses_the_crystal": "in all three directions", "hops_calculated_in_DFT": [{"between": "form A and form B", "atoms_move_by_Å": [0.99, 0.79], "saddle_above_the_lowest_form_eV": 0.12}], "energy_above_the_lowest_form_eV": {"form A": 0.0, "form B": 0.03}, "neighbours_of_the_atom_that_moves_farthest": {"at_the_limiting_saddle": "4 V at 2.10 to 2.42 Å and 2 Ni at 2.34 Å", "nearest_other_atom_there": "V at 2.58 Å", "nearest_V_when_it_is_on_its_lattice_site": "2 at 2.32 Å"}, "size_correction_in_the_barrier_eV": 0.04, "by_the_learned_potential_alone": {"barrier_eV": 0.24, "energies_along_the_limiting_hop_without_size_correction_eV": [0.0, 0.01, 0.04, 0.1, 0.18, 0.2, 0.18], "limiting_hop_bows_by_Å": 0.0}}, "ground_state": {"method": "r²SCAN", "program": "dft", "energy_above_hull_meV_per_atom": 0, "magnetic_order": "antiferromagnetic"}, "notes_on_the_results": {"notes": ["Those differ slightly, which adds to the error of any difference between the runs, and can by itself fail a check.", "As the potential relaxes it, without DFT, the interstitial can rest in several forms. Form A is at (0.19, 0.19, 0.19), with 2 Ni at 2.14 to 2.45 Å and 3 V at 2.22 Å. Form B, which is 0.23 eV higher, is a pair of V atoms 2.00 Å apart, in place of one on a site of V.", "The supercell's net moment is 0.5 μB with the interstitial at rest, and 0.5 at the saddle, where the moving V has 0.1. Each was started from one pattern of spins, and other states of the spins or orbitals, which weren't searched, could shift the barrier. Hops that differ only in the spins of their two sites count as one, so another of them may be lower.", "On the potential's interstitial and saddle, r²SCAN found forces of 0.14 eV/Å (rms). Relaxing them in r²SCAN moved atoms by up to 0.16 Å. That took 1 step for the interstitial and 2 steps for the saddle.", "Of 4 candidate hops, the potential has a finished band for 2. The search dropped 1 of the 4 beforehand, for lying over about 5 eV halfway or for sliding to another resting place. With no correction for the cell's size, it has the limiting hop's top at 0.20 eV. The lowest hop that this calculation left to the potential is one from form A to form A, of 0.92 Å along ⟨111⟩, with its top at 0.21 eV. Those with no finished band include one from form A to form A, of 1.79 Å along ⟨100⟩, whose roughly relaxed middle lies at 0.64 eV.", "In the supercell the potential has 0.20 eV for the saddle that limits its own easiest path, and on the same structures, with no atom moved, a second potential, MACE-MPA-0, has 0.06 eV.", "The remaining notes are on the crystal's structure and ground state.", "DFT often gives a metal weak moments that the real one lacks, so this one's may not be real."]}, "run_times": {"this_property": ["The learned potential PET-OMat, relaxations and nudged elastic bands for an interstitial's hops, then single points of the smaller cell in MACE-MPA-0 (65 atoms, at least 2 paths, minima and saddles relaxed again with 257 atoms): 2.3 min on 16 vCPUs (AMD EPYC).", "The learned potential PET-OMat, finite-difference Hessian to precondition DFT's steps, 3 runs (65 atoms): 44 to 58 s each on 4 vCPUs (AMD EPYC), summing to 2.5 min.", "r²SCAN single point, 6 runs (65 atoms, 5×5×5 k-mesh, spin-polarised): 7.2 to 85 min each on 16 vCPUs (AMD EPYC), summing to 3.2 h.", "r²SCAN single point (65 atoms, 5×5×5 k-mesh, spin-polarised): 3.2 h on 16 vCPUs (AMD EPYC).", "Together these used 102 vCPU-hours."]}}